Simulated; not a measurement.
{"formula": "Y4Al4O11", "space_group": "Pm", "property": "Bader charges", "method": {"name": "r²SCAN, with Bader's analysis of the density", "program": "our DFT code", "known_error": "In our tests on over 100 crystals, our DFT code's and VASP's mean charges of an element differed by 0.01 e in the median, and by about 0.3 e at most, in perchlorates, where our DFT code's match a calculation with all the electrons."}, "notes": ["Sites are numbered by element in the order of the structure's list, and are given only where an element's atoms differ by 0.05 e or more.", "A Bader charge is not an oxidation state: in a salt it's usually smaller, and in an alloy it also counts how the atoms share the space.", "Our own script averages the atoms' charges, and gives any maximum of the density on a bond between two like atoms of a non-metal or metalloid to those atoms.", "The remaining notes are on the crystal's structure and ground state.", "The gap in r²SCAN is typically 20 to 30% too narrow, by our tests."], "values": {"mean_charges_e": {"Y": 2.16, "Al": 2.31, "O": -1.62}, "charges_of_unlike_sites_e": {"Y1": 2.23, "Y2": 2.24, "Y3": 2.08, "Y4": 2.09, "Al1": 2.59, "Al2": 2.02}, "mean_basin_volumes_Å3": {"Y": 12.2, "Al": 5.0, "O": 12.1}}, "structure": {"cell": {"a": 5.176, "b": 7.346, "c": 5.321, "beta": 90.16}, "sites": [["Y", "1a", 0, 0, 0], ["Y", "1a", 0.4789, 0, 0.5011], ["Y", "1b", 0.4996, 0.5, 0.6038], ["Y", "1b", 0.9801, 0.5, 0.1088], ["Al", "2c", 0.4905, 0.2509, 0.0527], ["Al", "2c", 0.9896, 0.2525, 0.554], ["O", "1a", 0.571, 0, 0.075], ["O", "1a", 0.9085, 0, 0.5735], ["O", "1b", 0.4084, 0.5, 0.0314], ["O", "2c", 0.1967, 0.2087, 0.2599], ["O", "2c", 0.2845, 0.208, 0.7585], ["O", "2c", 0.6969, 0.2939, 0.3463], ["O", "2c", 0.7841, 0.2918, 0.8473]], "relaxed_in": "r²SCAN", "starting_structure": "a calculated one from the Open Quantum Materials Database"}, "ground_state": {"method": "r²SCAN", "program": "our DFT code", "energy_above_hull_meV_per_atom": 81, "magnetic_order": "none"}, "run_times": {"this_property": ["Our DFT code, r²SCAN single point with Bader charges (19 atoms, 200 k-points): 13 s on 16 vCPUs (AMD EPYC)."]}}